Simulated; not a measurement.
{"formula": "Ca2YbSbBr3", "space_group": "P4/mmm", "property": "orbital make-up of the electronic states", "method": {"name": "r²SCAN+rVV10, with Löwdin's projections of the states", "program": "our DFT code", "known_error": "In our tests on 61 crystals, our DFT code and VASP agreed within 0.05 eV on a centre and 1 point on a share nine times in ten, but another choice of orbitals often changes a share by 10 to 60% of itself, and typically moves a centre by 0.1 eV, or by 0.3 for an early metal's d and 0.7 for a metal's p."}, "notes": ["Our DFT code projects the states on free atoms' orbitals, made orthogonal by Löwdin's method, and our own script averages over energy, so counts and shares are approximate.", "A shell's centre is the mean energy of the middle 80% of its filled states, over all its element's atoms, and its marks are the means around their 10% and 90% points. Its count includes its share of the bonds, so a formally empty shell has one too.", "Energies are from the valence-band top, and states are counted down to −12 eV, or −17 for Yb 5d, Sb 5s, Sb 5p and Br 4p. A shell may have gaps between its marks, so its centre is a mean and needn't be a level. Weight in a distant band can pull a mark far out, and the centre too.", "The shares of the highest filled and the lowest empty state are means over any states that are degenerate with them. Those within 0.3 eV can differ, since a flatter band nearby can outweigh that state.", "The rest of the states lies in shells that aren't named, such as most elements' outer s, or in no orbital, as between the atoms. Most metals' empty p shells aren't projected on, so their neighbours' counts and shares take in part of that weight.", "The empty d shell of Ca is projected on for the shares, and not for the counts.", "The d shells of Ca and Yb are wide enough to take in part of the neighbours' states, so their weight in the filled states can be too high.", "These states are calculated without spin–orbit coupling, which would split Br 4p, Sb 5p and Yb 4f, and could mix or swap the make-up of the band edges.", "The remaining notes are on the crystal's structure and ground state.", "r²SCAN binds trivalent Yb too weakly, by about 0.6 eV for each Yb atom beyond its usual error, and divalent YbCl₂ by 0.4, in our tests against measurement.", "r²SCAN puts ytterbium's filled 4f states too high, so the real gap may be much wider than r²SCAN's.", "With spin–orbit coupling a gap in r²SCAN+rVV10 is usually too narrow, so it needn't be nearer the real one than the gap without."], "values": {"filled_shells": {"Yb 5d": {"electrons_per_atom": 1.3, "centre_eV": -4.7, "lower_mark_eV": null, "upper_mark_eV": -2.2}, "Yb 4f": {"electrons_per_atom": 13.9, "centre_eV": -0.1, "lower_mark_eV": -0.1, "upper_mark_eV": -0.1}, "Sb 5s": {"electrons_per_atom": 1.6, "centre_eV": -9.66, "lower_mark_eV": -9.8, "upper_mark_eV": -8.8}, "Sb 5p": {"electrons_per_atom": 4.7, "centre_eV": -2.55, "lower_mark_eV": -3.4, "upper_mark_eV": -2.1}, "Br 4p": {"electrons_per_atom": 5.6, "centre_eV": -5.41, "lower_mark_eV": -6.1, "upper_mark_eV": -4.5}}, "shares_within_0.3_eV_of_the_valence_band_top_percent": {"Yb 4f": 99}, "shares_within_0.3_eV_of_the_conduction_band_bottom_percent": {"Ca 3d": 57, "Yb 5d": 35, "Yb 4f": 2, "Sb 5p": 1, "Br 4p": 1, "the rest": 5}, "shares_of_the_highest_filled_state_percent": {"Yb 4f": 92, "Sb 5p": 6, "Br 4p": 1}, "shares_of_the_lowest_empty_state_percent": {"Ca 3d": 52, "Yb 5d": 44, "the rest": 4}}, "structure": {"cell": {"a": 6.04, "c": 6.047}, "sites": [["Ca", "2e", 0, 0.5, 0.5], ["Yb", "1a", 0, 0, 0], ["Sb", "1b", 0, 0, 0.5], ["Br", "1d", 0.5, 0.5, 0.5], ["Br", "2f", 0, 0.5, 0]], "relaxed_in": "r²SCAN+rVV10", "starting_structure": "a calculated one from the Open Quantum Materials Database"}, "ground_state": {"method": "r²SCAN+rVV10", "program": "our DFT code", "energy_above_hull_meV_per_atom": 20, "magnetic_order": "none"}, "notes_on_the_results": {"notes": ["Part of Yb 5d lies far down, among the s bands, which pull its lower mark down to −8.9 eV, so that isn't given as a value.", "The remaining notes are on the crystal's structure and ground state.", "Spin–orbit coupling takes the ground state's density of states at the Fermi level from 0.00 to 1.68 per eV per atom."]}, "run_times": {"this_property": ["Our DFT code, r²SCAN+rVV10 single point with density of states, 2 runs (7 atoms, 5×5×5 k-mesh, 9×9×9 k-mesh for the density of states): 11 to 16 s each on 16 vCPUs (Intel Xeon).", "Of these, the runs added for the analysis of the shells (methods run: r²SCAN+rVV10) used 4.3 vCPU-minutes.", "Of these, the runs added for the analysis of the band edges (methods run: r²SCAN+rVV10) used 2.9 vCPU-minutes.", "A calculation may also rest on runs that weren't added for it."]}}